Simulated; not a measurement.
{"formula": "TiMnRhSi", "space_group": "F-43m", "property": "large polarons", "method": {"name": "r²SCAN, by Fröhlich's model and Feynman's solution of it, from the band masses, the Born charges and the vibrations at Γ", "program": "dft", "known_error": "In our tests on six simple semiconductors and halides, the electrons' coupling lay within 20% of the value that follows from measurements in five (listed by Devreese, arXiv:cond-mat/0004497) and was half of it in CuCl (whose measured phonon we took from memory), and holes, edges of d or f bands and compounds of Pb, Bi or Po weren't tested."}, "notes": ["Masses are in electron masses, at the polar phonons' energy from each band edge, and α is the Fröhlich coupling. The model leaves out short-range forces, which can trap a carrier whatever its α.", "The remaining notes are on the crystal's structure and ground state.", "In an intermetallic compound, boride, carbide or silicide of a transition metal, the gap in r²SCAN can be too wide as well as too narrow."], "caution": "Some of these results are doubtful; see the notes after them.", "values": {"electron_frohlich_coupling": 0.259, "electron_polaron_binding_meV": 13, "electron_polaron_mass_m_e": 0.75, "hole_frohlich_coupling": 0.207, "hole_polaron_binding_meV": 10, "hole_polaron_mass_m_e": 0.52, "mean_longitudinal_polar_phonon_meV": 49}, "structure": {"cell": {"a": 5.856}, "sites": [["Ti", "4a", 0, 0, 0], ["Mn", "4c", 0.25, 0.25, 0.25], ["Rh", "4d", 0.75, 0.75, 0.75], ["Si", "4b", 0.5, 0.5, 0.5]], "relaxed_in": "r²SCAN", "starting_structure": "a calculated one from the Open Quantum Materials Database"}, "ground_state": {"method": "r²SCAN", "program": "dft", "energy_above_hull_meV_per_atom": 65, "magnetic_order": "none"}, "notes_on_the_results": {"notes": ["ε∞ is 26.75 and ε₀ is 53.0, and 1/ε∞ − 1/ε₀, as a mean over directions, is 0.0185. The longitudinal polar modes that screen most lie at about 49 meV.", "Electrons, at X: the conductivity mass is 0.72, and α uses ⟨√m⟩² = 0.71. Summed over the polar modes, α is 0.26, and with a mean phonon of 49 meV the length √(ħ/2mω) is 10.5 Å. The polaron is bound by 12.8 meV, and its mass is 0.75. With the band's anisotropy, the coupling adds to the polaron's mass, to first order, as α = 0.30 would in a round band. By direction and band, the masses run from about 0.43 to 3.6 or more, so one mass stands for them only roughly.", "Holes, at Γ: the conductivity mass is 0.50, and α uses ⟨√m⟩² = 0.45, over 3 bands. Summed over the polar modes, α is 0.21, and with a mean phonon of 49 meV the length √(ħ/2mω) is 13.1 Å. The polaron is bound by 10.2 meV, and its mass is 0.52.", "Each band within 0.12 eV of an edge is calculated out to 0.4 Å⁻¹ from it, and interpolated smoothly between the calculated directions. The conductivity mass is from the carriers' mean squared speed in those bands, by Boltzmann's weights. Their kT is set to two fifths of the phonons' energy, so that a parabolic band's current would be carried at that energy.", "For the coupling and the range of masses, a band is taken as a parabola in each direction, which understates α and the polaron's mass where it flattens further out. Where it doesn't reach the phonons' energy, the parabola is fitted where it comes nearest to that, and is rough. In the coupling, a split-off band counts by its Boltzmann factor at 300 K, or is left out if it's over 0.04 eV away and flat in some direction. A polaron's mass is the conductivity mass times the factor that Feynman's whole solution gives for the ellipsoid that best fits its band.", "With so narrow a calculated gap, ε∞ and a light band's mass can be far off, and the polarons' values with them."]}, "run_times": {"this_property": ["r²SCAN DFPT Γ-point phonons, permittivity and Born charges with their ground state (4 atoms, 432 k-points, further k-points of its own for the field's response): 24 s on 4 vCPUs (Intel Xeon).", "r²SCAN single point with band energies, 2 runs (4 atoms, 432 k-points): 6 s (bands at 56 k-points) and 6 s (bands at 49 k-points) on 4 vCPUs (Intel Xeon).", "Together these used 2.4 vCPU-minutes."]}}